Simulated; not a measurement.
{"formula": "Sr3CaPd", "space_group": "C2/m", "property": "orbital make-up of the electronic states", "method": {"name": "r²SCAN, with Löwdin's projections of the states", "program": "our DFT code", "known_error": "In our tests on 61 crystals, our DFT code and VASP agreed within 0.05 eV on a centre and 1 point on a share nine times in ten, but another choice of orbitals often changes a share by 10 to 60% of itself, and typically moves a centre by 0.1 eV, or by 0.3 for an early metal's d and 0.7 for a metal's p."}, "notes": ["Our DFT code projects the states on free atoms' orbitals, made orthogonal by Löwdin's method, and our own script averages over energy, so counts and shares are approximate.", "A shell's centre is the mean energy of the middle 80% of its filled states, over all its element's atoms, and its marks are the means around their 10% and 90% points. Its count includes its share of the bonds, so a formally empty shell has one too.", "Energies are from the Fermi level, and states are counted down to −12 eV. A shell may have gaps between its marks, so its centre is a mean and needn't be a level. Weight in a distant band can pull a mark far out, and the centre too.", "Densities of states are of both spins, and are converged to about 5%, except beside narrow peaks and in dips. Those at the Fermi level are averaged over about 0.1 eV, so beside a steep edge they take in its tail.", "The rest of the states lies in shells that aren't named, such as most elements' outer s, or in no orbital, as between the atoms. Most metals' empty p shells aren't projected on, so their neighbours' counts and shares take in part of that weight.", "The empty d shells of Sr and Ca are projected on for the shares, and not for the counts.", "The d shells of Sr and Ca are wide enough to take in part of the neighbours' states, so their weight at the Fermi level can be too high."], "values": {"filled_shells": {"Pd 4d": {"electrons_per_atom": 9.8, "centre_eV": -3.02, "lower_mark_eV": -3.1, "upper_mark_eV": -2.9}}, "states_at_the_fermi_level_per_eV_per_atom": 0.62, "mean_states_per_eV_per_atom_in_ranges_from_the_fermi_level": {"−1.5 to 0 eV": 0.63, "−0.3 to 0 eV": 0.72, "0 to 0.3 eV": 0.65, "0 to 1.5 eV": 1.18}, "shares_at_the_fermi_level_percent": {"Sr 4d": 63, "Ca 3d": 11, "Pd 4d": 1, "the rest": 25}, "states_at_the_fermi_level_per_eV_per_atom_of_its_element": {"Sr 4d": 0.65, "Ca 3d": 0.35, "Pd 4d": 0.036}}, "structure": {"cell": {"a": 14.765, "b": 8.456, "c": 7.374, "beta": 109.84}, "sites": [["Sr", "2a", 0, 0, 0], ["Sr", "2b", 0, 0.5, 0], ["Sr", "4h", 0, 0.2396, 0.5], ["Sr", "4i", 0.2507, 0, 0.5051], ["Ca", "4e", 0.25, 0.25, 0], ["Pd", "4i", 0.1355, 0, 0.7696]], "relaxed_in": "r²SCAN", "starting_structure": "a calculated one from the Open Quantum Materials Database"}, "ground_state": {"method": "r²SCAN", "program": "our DFT code", "energy_above_hull_meV_per_atom": 29, "magnetic_order": "none"}, "notes_on_the_results": {"notes": ["Within 1.5 eV of the Fermi level the density of states, per eV and atom and averaged over about 0.1 eV, is highest (1.60) at +1.35 eV. Within 1.5 eV of the Fermi level it is lowest (0.42) at the lower end of that range."]}, "run_times": {"this_property": ["Our DFT code, r²SCAN single point with density of states, 2 runs (10 atoms, 5×5×5 k-mesh, 10×10×10 k-mesh for the density of states): 55 to 97 s each on 16 vCPUs.", "Of these, the runs added for the analysis of the shells (methods run: r²SCAN) used 15 vCPU-minutes.", "Of these, the runs added for the analysis of the Fermi level (methods run: r²SCAN) used 26 vCPU-minutes.", "A calculation may also rest on runs that weren't added for it."]}}